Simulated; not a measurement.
{"formula": "Ti8C5", "space_group": "R-3m", "property": "pair of antisites", "of": {"defect": "C and Ti on each other's sites", "ends_as": "another defect, in which an exchanged atom lies far from the site that it was given", "charge": 0}, "method": {"name": "r²SCAN supercell, relaxed in a fixed cell", "program": "dft", "known_error": "It wasn't checked against measurement; in seven tests a larger cell changed it by up to 0.34 eV, and may change it by more where the two atoms aren't neighbours or leave their sites."}, "notes": ["Two nearby atoms of unlike elements, from among C and Ti, were exchanged in a supercell of 78 atoms that repeats every 10.5 Å, and all atoms were relaxed in the fixed cell.", "An element's sites are numbered in the order in which the structure lists them."], "caution": "Some of these results are doubtful; see the notes after them.", "values": {"energy_to_exchange_two_nearby_atoms_eV": 11.4}, "structure": {"cell": {"a": 6.121, "c": 14.852}, "sites": [["Ti", "6c", 0, 0, 0.2442], ["Ti", "18h", 0.162, 0.838, 0.0877], ["C", "3a", 0, 0, 0], ["C", "3b", 0, 0, 0.5], ["C", "9d", 0.5, 0, 0.5]], "relaxed_in": "r²SCAN", "starting_structure": "a calculated one from the Materials Project"}, "ground_state": {"method": "r²SCAN", "program": "dft", "energy_above_hull_meV_per_atom": 21, "magnetic_order": "none"}, "notes_on_the_results": {"notes": ["The cheapest pair that stays exchanged is C1–Ti1 (3.77 Å), whose exchange takes 11.40 eV.", "The exchanged C ends 1.2 Å from the site that it was given, so the energy is that of what the swap turns into, and not of a plain pair of antisites. The distances that shorten by 0.4 Å or more, to under 3.6 Å, are 1 Ti–Ti from 3.15 to 2.69 Å, 1 Ti–Ti from 3.63 to 2.80 Å, 2 C–Ti from 3.06 to 2.18 Å, 1 C–Ti from 2.89 to 2.15 Å, 2 C–C from 2.11 to 1.46 Å, 2 C–Ti from 3.04 to 2.30 Å and 5 more, which may include new bonds. Besides, 1 C and 1 Ti move by 0.7 to 1.2 Å.", "A learned potential (PET-OMat) gave DFT its first guesses. It also pushed the atoms around this pair to look for other minima, and the lowest that it reached in that way led DFT to the form that counts. Also relaxed: C1–Ti1 (3.63 Å) from a pushed guess, 0.26 eV higher; C1–Ti1 (3.63 Å) from its first guess, 0.39 eV higher; C2–Ti1 (3.72 Å) from a pushed guess, 0.49 eV higher; C2–Ti1 (3.72 Å) from its first guess, 0.63 eV higher; C1–Ti1 (3.77 Å) from its first guess, 0.70 eV higher; C2–Ti1 (3.80 Å), 0.92 eV higher; C1–Ti2 (4.89 Å), 1.11 eV higher; C2–Ti2 (4.78 Å), 1.30 eV higher; C3–Ti2 (3.78 Å), 1.45 eV higher; C1–Ti2 (4.76 Å), 1.53 eV higher; C3–Ti2 (3.75 Å), 1.66 eV higher; C3–Ti2 (3.68 Å), 1.88 eV higher. Part of that comparison is only on the relaxation's coarser k-points. C3–Ti2 (2.10 Å), C1–Ti2 (2.16 Å), C2–Ti2 (2.16 Å), C3–Ti1 (2.11 Å), C2–Ti2 (4.86 Å), C3–Ti1 (4.88 Å) and C3–Ti1 (4.81 Å) don't count, since on relaxing one of the two atoms goes back to its own site, or to another site of its element, or a like atom takes the site that it left.", "The remaining notes are on the crystal's structure and ground state.", "Learned potentials relaxed some other structures of this formula and put them higher, and DFT didn't calculate them, so one may still be lower."]}, "run_times": {"this_property": ["The learned potential PET-OMat, relaxations of a supercell with an antisite pair, 2 runs (78 atoms): 50 s (8 defect positions) and 1.8 min (9 defect positions) on 16 vCPUs (AMD EPYC).", "r²SCAN relaxation in a fixed cell, 22 runs (78 atoms, 3×3×3 k-mesh): from 1.8 min (6 steps) to 7.7 min (17 steps) on 16 vCPUs (AMD EPYC), summing to 67 min.", "r²SCAN single point, 43 runs: from 22 s (13 atoms, 1,080 k-points) to 8.2 min (78 atoms, 3×3×3 k-mesh, spin-polarised) on 16 vCPUs (AMD EPYC), summing to 2.9 h.", "r²SCAN single point (13 atoms, 162 k-points): 11 s on 4 vCPUs (AMD EPYC).", "Together these used 65 vCPU-hours.", "Its runs, timed or not, include those on the perfect crystal."]}}